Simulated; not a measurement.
{"formula": "SnSiF6", "space_group": "C2/c", "property": "band gap", "method": {"name": "HSE06, without phonons or spin–orbit coupling, but for the values that name the coupling", "program": "dft"}, "notes": ["The change that spin–orbit coupling makes to the gap is from HSE06 made self-consistent with it.", "Coordinates of k are in the reciprocal axes of the conventional cell."], "structure": {"cell": {"a": 9.285, "b": 4.861, "c": 9.304, "beta": 103.39}, "sites": [["Sn", "4e", 0, 0.2367, 0.25], ["Si", "4c", 0.25, 0.25, 0], ["F", "8f", 0.0942, 0.3955, 0.8871], ["F", "8f", 0.1519, 0.0294, 0.5157], ["F", "8f", 0.2027, 0.3888, 0.1506]], "relaxed_in": "r²SCAN", "starting_structure": "a guess, made by putting other elements into another crystal's structure, and relaxing or resizing it with learned potentials"}, "values": {"band_gap_eV": 6.38, "gap_type": "direct", "valence_top_at": "zone-boundary point k = (1, 0, 0)", "conduction_bottom_at": "zone-boundary point k = (1, 0, 0)", "least_direct_gap_eV": 6.38, "band_gap_with_spin_orbit_eV": 6.31, "least_direct_gap_with_spin_orbit_eV": 6.31}, "ground_state": {"method": "r²SCAN", "program": "dft", "energy_above_hull_meV_per_atom": 0, "band_gap_eV": 5.52, "band_gap_with_spin_orbit_eV": 5.45, "magnetic_order": "none"}, "notes_on_the_results": {"on_the_method": {"known_error": "In our tests on 19 halides to which it gave over 6 eV, HSE06 was 2 eV narrower than the measured gap on average."}}, "run_times": {"this_property": ["HSE06 single point with band energies (16 atoms, 24 k-points, bands at 2 k-points): 13 s on 16 vCPUs (AMD EPYC).", "HSE06 single point (16 atoms, 24 k-points): 10 s on 16 vCPUs (AMD EPYC).", "HSE06+SOC single point (16 atoms, 24 k-points): 58 s on 16 vCPUs (AMD EPYC).", "Together these used 22 vCPU-minutes."]}}